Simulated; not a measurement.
{"what": "the O 1s XPS line, atom by atom", "series": ["the O 1s line in this stack, by the atom's bonds and depth, with typical atoms of the commonest and the most unlike bondings", "the core lines of amorphous HfO₂ between electrodes, by the electrode", "the O 1s line of O in each bonding at an interface, from that of the amorphous HfO₂ there, by the stack"], "stack": "amorphous HfO₂ between W(110) electrodes with 6.2 more O per nm²", "model": "The clean cell has 250 atoms and an area of 114 Å², with sides of 10.4 and 11.0 Å. It repeats the electrode and the oxide with no vacuum, so it's a shorted capacitor with two interfaces, whose outer planes of metal are 19.9 Å apart. The electrode is 5 atomic planes of bcc W(110). It has r²SCAN's lattice. The oxide has 7 O atoms beyond its formula for each interface. So thin a glass lies partly in layers along the electrodes. The learned potential PET-MAD melted the oxide and cooled it over 19 ps to its bulk's density, with springs that kept the electrode whole and the layers from mixing. r²SCAN took the lowest of 3 such stacks, tried 28 local disturbances on it (none of the last round lowered it by over 0.06 eV), and relaxed its atoms and period. It is one model, and a real interface has many structures. A barrier comes from a straight line through the oxide's inner potentials, extended towards the metal, though in a glass they can bend. ", "method": "XPS binding energies by ΔSCF in VASP 6.6.1, with plane waves to 420 eV and PAW potentials, in the meta-GGA r²SCAN, the meta-GGA LAK and the GGA PBEsol, each self-consistent. A binding energy is the total energy with one core electron taken from one atom, less the ground state's, with the atoms held. The valence electrons relax about the hole. The hole is spherical and has no spin, and the other core electrons are frozen, so there are no multiplets, spin–orbit splittings, satellites or widths. The structures were relaxed beforehand in our DFT code's r²SCAN. The runs have the one k-point (¼, ¼, 0), 0.2 eV of Gaussian smearing and no spin. The electron goes to the Fermi level, so the cell stays neutral. The hole's periodic images are removed by this study's own model of a Gaussian charge between grounded plates, with the oxide's calculated optical permittivity. The metal's electrons screen the hole, partly on its own atom, whose gain is counted in the bands within about 1 eV of the Fermi level. Holes are made only in the metal and within about 5.5 Å of it, since in so small a cell a further one and its images can pull the oxide's conduction band down to the Fermi level. The PAW files are Hf_sv_GW, O and W_sv_GW. Where mixing didn't settle, a run went on by direct minimisation, and any error from FEXCP is that first try's.", "known_errors": "Against measurements, this study's HSE06 values (r²SCAN's at metals) were off on average by 0.32 eV (28.4%) in 55 shifts of atoms at interfaces or defects (with the right sign in 50 of the 51 of 0.3 eV or more), 0.33 eV (12.1%) in 16 shifts between layers (with the right sign in 16 of the 16 of 0.3 eV or more) and 0.42 eV (42% of a typical shift of 1 eV) in 38 lines counted from another element's or from a metal's Fermi level. Our marks are 25% with nine right signs in ten for each of the first two groups, and 0.5 eV for the third. By those, the first misses. Without GeO₂'s values, whose miss led us to change Ge's PAW file, the first group was 0.29 eV (26.6%) off, and the first misses. 49 more measured values have no calculated one. A measured peak's assignment to a bonding is itself often inferred, and some were measured on another shell, as Ga's and Ge's 3d. Of the shifts in the first two groups, O's 12 were 0.50 eV (32.1%) off. As a test of the frozen core, HSE06's shifts between gas molecules were set against all-electron ΔSCF in PySCF: O 1s was, on average over 15 shifts, 0.02 eV (1%) off. The oxide's binding energies include this model's interface dipole, and are probably too high: against 18 measurements, such stacks' barriers for electrons in our DFT code's HSE06 were 0.8 eV off on average (25%) with oxidised interfaces and 1.3 eV (42%) with stoichiometric ones, mostly too low. In r²SCAN, in two stacks on Ru, a 4 × 4 mesh of k-points lowered the metal's line by 0.12 to 0.13 eV, which can be most of a metal atom's shift, and six of the oxide's by up to 0.06 eV (6% of a shift of 1 eV). In four stacks, twice the area moved eight of the oxide's lines by −0.07 to +0.12 eV. It raised most those whose hole draws part of an electron into the oxide, as happens where the barrier is low. ", "conventions": "A shift is positive where the binding energy is higher, and counts from a layer's mean line in the clean stack: O 1s from that of the amorphous HfO₂. A mean line is that of the layer's regular inner atoms, with their mean initial state and the mean screening of up to three of them. In the oxide they are those 3 to 5.5 Å from the metal, which screens them more than it would a thick film, and so unevenly that this zero is uncertain by a few tenths of an eV. A shift's initial-state part is that of the core's Kohn–Sham level in the ground state, and its final-state part is the rest, which comes from how the hole is screened. Each binding energy is calculated as a difference from the same line in a gas, and put on an absolute scale by the measured O 1s at 539.9 eV in H₂O (as given in Huang, J. Chem. Theory Comput., 20, 7990, 2024). A shift uses no measured value. Bader charges are our DFT code's, in r²SCAN, without the hole. Atoms keep their numbers in the clean stack. A depth counts from the plane that divides two layers, which an interface's own atoms can lie on either side of.", "mean_lines": [{"line": "O 1s", "layer": "amorphous HfO₂", "inner_atoms": 36, "of_which_a_hole_counts_in_the_mean": 3, "shift_eV": "the zero", "O 1s binding energy from the Fermi level, eV": {"r²SCAN": 531.19, "LAK": 531.17, "PBEsol": 531.28}, "standard_deviation_of_their_initial_state_shifts_in_PBEsol_eV": 0.21, "part of the line that is screening by the other layers, in the continuum model, eV": -0.31}], "atoms_with_a_hole": [{"atom": "O140", "place": "1.6 Å into the amorphous HfO₂ from the electrode's outer plane at interface 1", "bonds_angstrom": {"W80": 2.145, "W71": 2.16, "Hf101": 2.206, "Hf223": 2.352}, "bader_charge": -1.3, "O 1s shift, eV": {"r²SCAN": -0.47, "LAK": -0.52, "PBEsol": -0.33}, "parts_of_PBEsol's_shift_eV": {"initial_state": 0.38, "final_state": -0.71}, "O 1s binding energy from the Fermi level, eV": {"r²SCAN": 530.72, "LAK": 530.65, "PBEsol": 530.94}, "its_gain_of_electrons_with_the_hole_in_r²SCAN": -0.02}, {"atom": "O242", "place": "3.6 Å into the amorphous HfO₂ from the electrode's outer plane at interface 1", "bonds_angstrom": {"Hf101": 2.088, "Hf94": 2.152, "Hf193": 2.206, "Hf95": 2.259}, "bader_charge": -1.33, "O 1s shift, eV": {"r²SCAN": -0.04, "LAK": -0.07, "PBEsol": 0.02}, "parts_of_PBEsol's_shift_eV": {"initial_state": 0.03, "final_state": -0.01}, "O 1s binding energy from the Fermi level, eV": {"r²SCAN": 531.15, "LAK": 531.11, "PBEsol": 531.29}, "its_gain_of_electrons_with_the_hole_in_r²SCAN": 0.0}, {"atom": "O167", "place": "4.0 Å into the amorphous HfO₂ from the electrode's outer plane at interface 1", "bonds_angstrom": {"Hf223": 2.017, "Hf169": 2.066, "Hf95": 2.069}, "bond_angles_degrees": [105, 127, 128], "bader_charge": -1.34, "O 1s shift, eV": {"r²SCAN": 0.1, "LAK": 0.09, "PBEsol": 0.12}, "parts_of_PBEsol's_shift_eV": {"initial_state": 0.1, "final_state": 0.02}, "O 1s binding energy from the Fermi level, eV": {"r²SCAN": 531.29, "LAK": 531.27, "PBEsol": 531.4}, "its_gain_of_electrons_with_the_hole_in_r²SCAN": 0.0}, {"atom": "O93", "place": "5.0 Å into the amorphous HfO₂ from the electrode's outer plane at interface 2", "bonds_angstrom": {"Hf98": 2.067, "Hf205": 2.094, "Hf185": 2.227}, "bond_angles_degrees": [101, 102, 134], "bader_charge": -1.32, "O 1s shift, eV": {"r²SCAN": -0.18, "LAK": -0.17, "PBEsol": -0.19}, "parts_of_PBEsol's_shift_eV": {"initial_state": -0.17, "final_state": -0.02}, "O 1s binding energy from the Fermi level, eV": {"r²SCAN": 531.01, "LAK": 531.01, "PBEsol": 531.09}, "its_gain_of_electrons_with_the_hole_in_r²SCAN": 0.0}, {"atom": "O85", "place": "1.4 Å outside the electrode's outer plane at interface 2", "bonds_angstrom": {"W5": 2.087, "W4": 2.133, "W9": 2.145, "Hf120": 2.248}, "bader_charge": -1.25, "O 1s shift, eV": {"r²SCAN": 0.02, "LAK": -0.05, "PBEsol": 0.17}, "parts_of_PBEsol's_shift_eV": {"initial_state": 0.94, "final_state": -0.77}, "O 1s binding energy from the Fermi level, eV": {"r²SCAN": 531.21, "LAK": 531.13, "PBEsol": 531.45}}], "agreement_of_the_functionals_on_those_shifts": {"margin": 0.1, "all methods": {"on_each_atom's_sign": {"agree": 2, "disagree": 0, "too_close_to_tell": 3}, "on_each_pair's_order": {"agree": 6, "disagree": 0, "too_close_to_tell": 4}}, "LAK against r²SCAN": {"on_each_atom's_sign": {"agree": 2, "disagree": 0, "too_close_to_tell": 3}, "on_each_pair's_order": {"agree": 7, "disagree": 0, "too_close_to_tell": 3}, "mean_difference": -0.03, "mean_absolute_difference_as_percent_of_the_mean_size": 21.0, "mean_absolute_difference_in_changes_between_atoms_as_percent_of_their_mean_size": 14.9}, "PBEsol against r²SCAN": {"on_each_atom's_sign": {"agree": 2, "disagree": 0, "too_close_to_tell": 3}, "on_each_pair's_order": {"agree": 7, "disagree": 0, "too_close_to_tell": 3}, "mean_difference": 0.072, "mean_absolute_difference_as_percent_of_the_mean_size": 46.9, "mean_absolute_difference_in_changes_between_atoms_as_percent_of_their_mean_size": 32.8}}, "PBEsol's initial-state shifts of all the O atoms, with no hole": [{"layer": "amorphous HfO₂", "bonded_to": "two Hf", "atoms": 2, "mean_eV": -0.43, "range_eV": [-0.49, -0.37]}, {"layer": "amorphous HfO₂", "bonded_to": "three Hf", "atoms": 59, "mean_eV": -0.01, "range_eV": [-0.45, 0.55]}, {"layer": "amorphous HfO₂", "bonded_to": "four Hf", "atoms": 32, "mean_eV": 0.19, "range_eV": [-0.27, 0.54]}, {"layer": "amorphous HfO₂", "bonded_to": "two Hf and two W", "atoms": 6, "mean_eV": 0.47, "range_eV": [0.31, 0.59]}, {"layer": "amorphous HfO₂", "bonded_to": "three W and two Hf", "atoms": 3, "mean_eV": 1.08, "range_eV": [0.94, 1.34]}, {"layer": "amorphous HfO₂", "bonded_to": "two W and one Hf", "atoms": 3, "mean_eV": 0.31, "range_eV": [0.16, 0.39]}, {"layer": "amorphous HfO₂", "bonded_to": "three W and one Hf", "atoms": 13, "mean_eV": 0.87, "range_eV": [0.48, 1.33]}], "median minutes for one hole on 32 CPUs, with each functional starting from the last one's orbitals": {"PBEsol": 15.4, "r²SCAN": 8.0, "LAK": 10.2}, "run_times": ["single points of the ground state in VASP, in PBEsol, then r²SCAN, then LAK (250 atoms): 1,561 s on 32 vCPUs (AMD EPYC).", "single points with a core hole in VASP, in PBEsol, then r²SCAN, then LAK, 5 runs (250 atoms): 1,539 to 2,730 s each on 32 vCPUs (AMD EPYC)."]}